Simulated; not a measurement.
{"formula": "MgCdZn2Te4", "space_group": "I-42m", "property": "point defect", "of": {"defect": "interstitial H"}, "method": {"name": "HSE06 supercell at one k-point, with the atoms held where r²SCAN+rVV10 left them after a search in PBEsol, and corrected for its size", "program": "VASP 6.6.1, with our DFT code for the band gap and the permittivities, and pydefect 0.10.1 for the correction", "known_error": "Hydrogen's levels were 0.09 eV from measured ones on average in eight semiconductors."}, "notes": ["Charges from +1 to −1 were calculated, in a supercell of 48 atoms whose images lie 11.7 Å apart. There, at one mean-value k-point, away from Γ, VASP relaxed ten defect structures with PBEsol, and then, with r²SCAN+rVV10, the best at each charge that the defect held. A relaxation stops, often at its first step in the second functional, once it is predicted to gain under 4 meV more in the first or 8 meV in the second, and that gain is counted. One that runs out of steps may have up to 50 meV left. The size correction (after Kumagai and Oba) uses a static permittivity of 9.5 to 9.6 by axis.", "Only its likeliest places were calculated, so a lower one may have been missed. Only the nearest neighbours are listed, so longer bonds may be left out.", "The remaining notes are on the crystal's structure and ground state.", "The gap in r²SCAN+rVV10 is typically 20 to 30% too narrow, by our tests.", "With spin–orbit coupling a gap in r²SCAN+rVV10 is usually too narrow, so it needn't be nearer the real one than the gap without."], "structure": {"cell": {"a": 6.249, "c": 12.684}, "sites": [["Mg", "2a", 0, 0, 0], ["Cd", "2b", 0, 0, 0.5], ["Zn", "4d", 0, 0.5, 0.25], ["Te", "8i", 0.2469, 0.2469, 0.134]], "relaxed_in": "r²SCAN+rVV10", "starting_structure": "a calculated one from the Alexandria database"}, "values": {"host_band_gap_eV": 2.24, "stable_charges": [1, -1], "transition_levels": [{"charges": "+1/-1", "above_valence_band_eV": 1.17, "below_conduction_band_eV": 1.06}]}, "ground_state": {"method": "r²SCAN+rVV10", "program": "our DFT code", "energy_above_hull_meV_per_atom": 17, "magnetic_order": "none"}, "notes_on_the_results": {"notes": ["VASP then ran HSE06 on four of the defect's structures and on the perfect cell, with the atoms held. Those are the states that were stable in r²SCAN or might become so, and the hybrid hasn't tested any other charge. The valence-band top is the perfect cell's highest level, moved by r²SCAN's step from its k-point to the true top, and the gap of 2.2 eV is HSE06's by our DFT code. These values leave out spin–orbit coupling, which narrows the ground state's gap by 0.27 eV.", "As the Fermi level rises through the gap, the defect's charge goes from +1 to −1. (+1/−1) lies 1.17 eV above the valence-band top and 1.06 eV below the conduction-band bottom. It takes more than one electron at once (negative U), and there the charge 0 lies 0.54 eV higher.", "Counting from the valence-band top, the study from r²SCAN+rVV10's energies, in the same gap, has (+1/−1) at 1.04 eV.", "At a charge of +1, it has 1 Te at 1.69 Å. At a charge of −1, it has 1 Zn at 1.60 Å and 1 Mg at 1.98 Å, and one Zn atom has moved 1.3 Å towards it."]}, "run_times": {"this_property": ["Our DFT code, r²SCAN single point, 2 runs (8 atoms): 4 s (36 k-points) and 11 s (147 k-points) on 4 vCPUs.", "Our DFT code, r²SCAN single point with band energies, 2 runs (8 atoms, 36 k-points): 6 s (bands at 17 k-points) and 15 s (bands at 39 k-points) on 4 vCPUs (AMD EPYC).", "Our DFT code, HSE06 single point with band energies (8 atoms, 75 k-points, bands at 3 k-points): 95 s on 16 vCPUs (AMD EPYC).", "Our DFT code, r²SCAN single point with band energies (8 atoms, 75 k-points, bands at 4 k-points): 10 s on 4 vCPUs (AMD EPYC).", "Our DFT code, r²SCAN DFPT Γ-point phonons, permittivity and Born charges with their ground state (8 atoms, 75 k-points, 6×6×6 k-mesh for the density and further k-points of its own for the field's response): 44 s on 16 vCPUs (AMD EPYC).", "pydefect, finite-size charge corrections, 20 runs: 2 to 5 s each on 4 vCPUs (AMD EPYC), summing to 55 s.", "Its runs, timed or not, include those on the perfect crystal, and the semilocal search for the defect's structures."]}}